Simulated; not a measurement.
{"formula": "MgWO4", "space_group": "Pbcn", "property": "spin–orbit splittings at the band edges", "method": {"name": "r²SCAN with spin–orbit coupling", "program": "dft", "known_error": "In our tests on 11 semiconductors with no atom heavier than tellurium, r²SCAN's split-off energies were typically 5% under the measured ones (in Carrier and Wei, arXiv:cond-mat/0403409), while its gaps are usually too narrow, and its spin splittings have had only one test against measurement (Sakano et al., arXiv:1205.3005)."}, "notes": ["The bands, and so the gap, were made self-consistent with spin–orbit coupling, with no atom moved.", "The crystal has an inversion, which with time reversal keeps every level twofold, so no band's spins are split.", "Coordinates of k are in the reciprocal axes of the conventional cell.", "The remaining notes are on the crystal's structure and ground state.", "In a wide-gap oxide of Ti, V, Nb, Ta, Mo or W, the gap in r²SCAN is typically 0 to 15% below the measured edge of absorption, by our tests."], "caution": "The crystal's structure or ground state is in some doubt; see the notes after the results.", "structure": {"cell": {"a": 4.691, "b": 5.733, "c": 9.952}, "sites": [["Mg", "4a", 0, 0, 0], ["W", "4c", 0, 0.3546, 0.25], ["O", "8d", 0.1941, 0.2765, 0.0953], ["O", "8d", 0.2425, 0.0484, 0.3258]], "relaxed_in": "r²SCAN", "starting_structure": "a calculated one from the Alexandria database"}, "values": {"r²SCAN_gap_without_the_coupling_eV": 3.39, "r²SCAN_gap_with_the_coupling_eV": 3.31, "valence_top_at": "near k = (0.17, 0, 0)", "conduction_bottom_at": "near k = (0.21, 0, 0)", "valence_spin_splitting_meV": 0, "valence_spin_splitting_coefficient_α_eV_Å": 0, "conduction_spin_splitting_meV": 0, "conduction_spin_splitting_coefficient_α_eV_Å": 0}, "measured": ["Measured on MgWO4 (wolframite, P2/c): band gap 4.06 eV (direct, optical absorption).", "Measured on MgWO4 (wolframite, monoclinic, P2/c): band gap 4.06 eV.", "Measured on MgWO4 (P2/c): optical gap 4.17 eV (at an unstated temperature, by ultraviolet–visible spectroscopy, on a sample made by solid-state reaction)."], "ground_state": {"method": "r²SCAN", "program": "dft", "energy_above_hull_meV_per_atom": 49, "magnetic_order": "none"}, "notes_on_the_results": {"notes": ["Without the coupling, neither edge is a threefold level that lies clear of the other bands, so no split-off energy is given.", "The remaining notes are on the crystal's structure and ground state.", "The crystal lies 49 meV per atom above another structure of this formula, a measured one (COD 9013903) in space group P2/c."]}, "run_times": {"this_property": ["r²SCAN+SOC single point with band energies (24 atoms, 36 k-points, with a search for the band edges over many further k-points): 23 s on 16 vCPUs (AMD EPYC)."]}}